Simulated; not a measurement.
{"subject": "A step of wet etching: the Si–O bond of Si(OH)₂–O in the ring Si(OH)₂O(SiH₂O), attacked in water by HF₂⁻ with NH₄⁺, with 3 further water molecules", "context": "The cluster is a free molecule that stands for one site of strained SiO₂, with no lattice to hold it. The etchant is met in buffered HF. Clusters and etchants are crossed systematically, so this needn't be a workable etch, and one step's rate isn't a film's etch rate.", "cluster_smiles": "O[Si:1]1(O)O[SiH2][O:2]1", "etchant_smiles": "[F-:3].F.[NH4+]", "numbered_atoms": "1 is the centre, 2 leaves it, and 3 or an atom like it attacks. Protons on N, O, S and halogens are free to move, so the names are of the starting forms.", "total_charge": 0, "method": {"search": "A learned potential (OrbMol-v2), with a correction for the solvent that we fitted to DFT, searched at random for the complexes, intermediates and saddles, with protons passing directly or by way of the other molecules. It kept only paths on which the named etchant breaks the named bond, though a water may bind the centre too, and which leave the cluster's other bonds whole. So an attack by another of the molecules, on another bond or on a capping group may be faster. Most of that search ran on a quicker network that we taught to copy the potential, which then refined the lowest. All structures are closed shells, so no path by way of radicals, or of the solid's own electrons and holes, was searched.", "structures_and_vibrations": "B3LYP-D4 in PySCF, in a C-PCM continuum of water with SMD's radii (but at least 2 Å for metals), then converged the lowest candidates, followed each saddle downhill to both its ends by relaxations in short steps, and gave the vibrations, by differences of its forces. Its basis is def2-SVP on H to F, and def2-TZVP on heavier atoms without the main groups' f functions, with diffuse functions on N, chalcogens and halogens. Every structure, vibration and energy here is from DFT or beyond. ", "energies": "Final energies are single points by PySCF, in the def2-TZVPD basis with density fitting, in SMD's continuum of water at 25 °C, with SMD18's radii for Br and I and at least 2 Å for each metal. Elements past Kr have def2's scalar-relativistic core potentials, and there is no other relativity, no spin–orbit coupling and no counterpoise correction. The second continuum is C-PCM, with 1.2 times the van der Waals radii (1.32 Å for H, and at least 2.4 Å for metals) and no surface tensions. The values in a vacuum are on the same structures. There most ions with two or more negative charges don't bind their last electrons, which only the basis holds in. CCSD(T) is a composite estimate of its basis limit in a vacuum, with ωB97M-V's solvation energy added: Hartree–Fock in quadruple zeta, MP2's correlation extrapolated from triple and quadruple zeta (both by PySCF), and Psi4's DLPNO-CCSD(T) less its local MP2 in triple zeta, with its normal cut-offs, but for a tight one on pairs and looser ones on triples. The bases are jun-cc-pV(n+d)Z for H, B to F and Al to Cl, cc-pwCVnZ for the d block, and aug-cc-pwCVnZ less its highest diffuse shell for the heavier p block, with core potentials from Cu on. The d block's outer cores and the heavier p block's d shells are correlated, and other cores are frozen. On 14 small reactions of ours, the local approximation was 0.014 eV (0.6% of their mean size) from canonical CCSD(T) on average, and at most 0.04 eV (3%), and bound every complex a little too weakly.", "charges_and_bond_orders": "Charges, Wiberg's bond orders (both in intrinsic atomic orbitals) and frontier levels are ωB97M-V's in SMD. Atoms are numbered by their lines in that point's own structure, and angles are in degrees.", "free_energies": "A free energy adds to each method's energy the zero-point and thermal terms of a rigid rotor and harmonic oscillator, with Grimme's free-rotor entropy for soft modes, at 1 mol/L. Each state is the lowest arrangement that was found for it, with no symmetry number or entropy of conformers, so values are for one bond. Changes of conformer and of hydrogen bonds, the moves of protons away from an intermediate's centre or within the reactants' and products' complexes, and a metal's uptake of water are all taken to be fast.", "barriers_and_rates": "The barrier is the largest rise in free energy along the path, from the separate reactants, their complex, or any intermediate that is reached before that rise's top. B3LYP-D4, with estimated thermal terms, judges which minima off the path are so reached. But where such a minimum seemed deep enough to raise the barrier, and its way in lay within about 30 kJ/mol of that top, ωB97M-V at 25 °C settles it for all methods. Every method's barrier is along the path that is lowest by ωB97M-V, which needn't be its own lowest. Rates are Eyring's, with no tunnelling or recrossing. The continuum is that of pure water at 25 °C at every temperature, which is a rough stand-in for a hot or concentrated bath, and its own entropy is counted in the energy. Bringing molecules together costs a gas's entropy here, so a barrier from the separate reactants probably grows too fast with temperature, by roughly 15 kJ/mol in 100 K, and these rates give no reliable activation energy."}, "known_errors": "These calculations missed their check against measurements, in every method. On 31 measured rates of molecules in water, ωB97M-V's barriers are 13 kJ/mol (17%) off on average, which is over a hundredfold in rate. It orders 49 of 53 clearly different pairs of molecules' rates rightly, but its differences are about as far off as the measured ones are large. Against 19 etch rates of Si, Ge and their compounds, each taken as one site's barrier, it's 27 kJ/mol (30%) off, and orders only 16 of 21 clear pairs rightly, so it doesn't predict selectivities. Its 22 activation energies are 30 kJ/mol (51%) too low on average. No molecule tested an oxidation, fluoride's attack on Si, or any bond of Si or Ge but Si–O, and nothing tested HfO₂, ZrO₂, a low-k film or any III–V compound but AlN. For Si–O bonds, ωB97M-V's barriers are 13 kJ/mol (19%) too high on average for four methylsiloxanes with H₃O⁺ and OH⁻, but 30 (30%) too low against six etch rates of silica. In our own tests, three new searches in place of the one, with an earlier and less thorough way of following them up, moved 102 barriers by 4 kJ/mol (6%) on average, 13 of them by over 10, and by at most 26. Converging and vibrating the structures again in a triple-zeta basis on every atom moved 21 smaller cases' barriers by 1.2 kJ/mol (1.4%) on average, and by at most 4. The forces leave out the grid's response. Adding it, on a finer grid, moved 34 structures' free energies by 0.3 kJ/mol on average (0.4% of a typical barrier), and by at most 3.", "separate_reactants": {"about": "The zero of every level is the cluster alone at 1 mol/L, and the etchant together with its waters at 1 mol/L, each in the continuum. That leaves out the coming together of HF₂⁻ and NH₄⁺ from a dilute bath, whose free energy is +11 kJ/mol by ωB97M-V at 1 mol/L, from three waters round each.", "cluster": {"centre": "Si2", "centre's_charge": 1.96, "centre's_neighbours": [{"atoms": "Si2–O6", "group": "O(Si), which leaves", "length_ang": 1.675, "bond_order": 0.67, "charge": -1.05, "hydrogen_bonds_accepted": 0}, {"atoms": "Si2–O1", "group": "OH", "length_ang": 1.617, "bond_order": 0.8, "charge": -0.89, "hydrogen_bonds_accepted": 0, "angle_from_the_leaving_atom": 117}, {"atoms": "Si2–O3", "group": "OH", "length_ang": 1.615, "bond_order": 0.79, "charge": -0.9, "hydrogen_bonds_accepted": 0, "angle_from_the_leaving_atom": 112}, {"atoms": "Si2–O4", "group": "O(Si)", "length_ang": 1.676, "bond_order": 0.67, "charge": -1.05, "hydrogen_bonds_accepted": 0, "angle_from_the_leaving_atom": 89}], "highest_filled_eV": -11.445, "lowest_empty_eV": 0.662}, "etchant_with_its_waters": {"molecules": "HF₂⁻ + NH₄⁺ + 3 H₂O", "highest_filled_eV": -11.541}}, "mechanism": "associative: the centre takes a new group, and the bond breaks afterwards", "lowest_path_found": [{"point": "the reactants' complex", "molecules": "Si₂H₄O₄ + HF₂⁻ + NH₄⁺ + 3 H₂O", "free_energy_at_25_C_kJ_per_mol": {"ωB97M-V": 13.8, "PBE0-D3(BJ)": 7.1, "r²SCAN-D4": 4.2, "LC-ωPBE-D3(BJ)": 14.8, "ωB97M-V in C-PCM": 13.6}, "energy_without_thermal_terms_by_ωB97M-V_kJ_per_mol": -49.8, "centre": "Si2", "centre's_charge": 1.93, "centre's_neighbours": [{"atoms": "Si2–O6", "group": "O(Si), which leaves", "length_ang": 1.695, "bond_order": 0.62, "charge": -1.03, "hydrogen_bonds_accepted": 1}, {"atoms": "Si2–O1", "group": "OH", "length_ang": 1.612, "bond_order": 0.81, "charge": -0.91, "hydrogen_bonds_accepted": 1, "angle_from_the_leaving_atom": 111}, {"atoms": "Si2–O3", "group": "OH", "length_ang": 1.605, "bond_order": 0.84, "charge": -0.92, "hydrogen_bonds_accepted": 0, "angle_from_the_leaving_atom": 115}, {"atoms": "Si2–O4", "group": "O(Si)", "length_ang": 1.676, "bond_order": 0.68, "charge": -1.05, "hydrogen_bonds_accepted": 0, "angle_from_the_leaving_atom": 88}]}, {"point": "saddle 1", "what": "Between the two ends of its descents, Si2–F7 forms and H17 moves from F7 to F8.", "unstable_mode_per_cm": "158i", "that_mode_mostly_changes": ["Si2–F7", "F8–H17", "F7–H17"], "free_energy_at_25_C_kJ_per_mol": {"ωB97M-V": 23.0, "PBE0-D3(BJ)": 27.3, "r²SCAN-D4": 17.2, "LC-ωPBE-D3(BJ)": 29.2, "ωB97M-V in C-PCM": 26.2}, "energy_without_thermal_terms_by_ωB97M-V_kJ_per_mol": -39.1, "centre": "Si2", "centre's_charge": 1.89, "centre's_neighbours": [{"atoms": "Si2–O6", "group": "O(Si), which leaves", "length_ang": 1.706, "bond_order": 0.62, "charge": -1.02, "hydrogen_bonds_accepted": 1}, {"atoms": "Si2–O1", "group": "OH", "length_ang": 1.62, "bond_order": 0.8, "charge": -0.92, "hydrogen_bonds_accepted": 0, "angle_from_the_leaving_atom": 119}, {"atoms": "Si2–O3", "group": "OH", "length_ang": 1.621, "bond_order": 0.79, "charge": -0.92, "hydrogen_bonds_accepted": 0, "angle_from_the_leaving_atom": 118}, {"atoms": "Si2–O4", "group": "O(Si)", "length_ang": 1.725, "bond_order": 0.6, "charge": -1.06, "hydrogen_bonds_accepted": 0, "angle_from_the_leaving_atom": 86}, {"atoms": "Si2–F7", "group": "FH", "length_ang": 2.285, "bond_order": 0.17, "charge": -0.57, "hydrogen_bonds_accepted": 0, "angle_from_the_leaving_atom": 78}], "other_changing_bonds": [{"atoms": "F7–H17", "length_ang": 1.119, "bond_order": 0.43}, {"atoms": "F8–H17", "length_ang": 1.165, "bond_order": 0.39}]}, {"point": "intermediate 1", "what": "an adduct", "molecules": "Si₂H₄O₄F⁻ + HF + NH₄⁺ + 3 H₂O", "free_energy_at_25_C_kJ_per_mol": {"ωB97M-V": -22.5, "PBE0-D3(BJ)": -26.4, "r²SCAN-D4": -30.9, "LC-ωPBE-D3(BJ)": -22.0, "ωB97M-V in C-PCM": -25.1}, "energy_without_thermal_terms_by_ωB97M-V_kJ_per_mol": -92.1, "centre": "Si2", "centre's_charge": 1.9, "centre's_neighbours": [{"atoms": "Si2–O6", "group": "O(Si), which leaves", "length_ang": 1.841, "bond_order": 0.47, "charge": -1.04, "hydrogen_bonds_accepted": 1}, {"atoms": "Si2–O1", "group": "OH", "length_ang": 1.678, "bond_order": 0.68, "charge": -0.89, "hydrogen_bonds_accepted": 1, "angle_from_the_leaving_atom": 90}, {"atoms": "Si2–O3", "group": "OH", "length_ang": 1.679, "bond_order": 0.68, "charge": -0.88, "hydrogen_bonds_accepted": 1, "angle_from_the_leaving_atom": 91}, {"atoms": "Si2–O4", "group": "O(Si)", "length_ang": 1.713, "bond_order": 0.65, "charge": -1.05, "hydrogen_bonds_accepted": 0, "angle_from_the_leaving_atom": 82}, {"atoms": "Si2–F7", "group": "F", "length_ang": 1.699, "bond_order": 0.52, "charge": -0.64, "hydrogen_bonds_accepted": 0, "angle_from_the_leaving_atom": 173}]}, {"point": "saddle 2", "what": "Between the two ends of its descents, Si2–O6 breaks and H25 moves from O11 to O6.", "unstable_mode_per_cm": "243i", "that_mode_mostly_changes": ["O6–H25", "O11–H25", "Si2–O6"], "free_energy_at_25_C_kJ_per_mol": {"ωB97M-V": -18.6, "PBE0-D3(BJ)": -23.6, "r²SCAN-D4": -33.4, "LC-ωPBE-D3(BJ)": -17.7, "ωB97M-V in C-PCM": -18.1}, "energy_without_thermal_terms_by_ωB97M-V_kJ_per_mol": -86.2, "centre": "Si2", "centre's_charge": 1.92, "centre's_neighbours": [{"atoms": "Si2–O6", "group": "O(Si), which leaves", "length_ang": 2.121, "bond_order": 0.29, "charge": -1.0, "hydrogen_bonds_accepted": 1}, {"atoms": "Si2–O1", "group": "OH", "length_ang": 1.631, "bond_order": 0.78, "charge": -0.93, "hydrogen_bonds_accepted": 0, "angle_from_the_leaving_atom": 92}, {"atoms": "Si2–O3", "group": "OH", "length_ang": 1.669, "bond_order": 0.68, "charge": -0.88, "hydrogen_bonds_accepted": 1, "angle_from_the_leaving_atom": 85}, {"atoms": "Si2–O4", "group": "O(Si)", "length_ang": 1.678, "bond_order": 0.68, "charge": -1.05, "hydrogen_bonds_accepted": 0, "angle_from_the_leaving_atom": 77}, {"atoms": "Si2–F7", "group": "F", "length_ang": 1.663, "bond_order": 0.54, "charge": -0.63, "hydrogen_bonds_accepted": 0, "angle_from_the_leaving_atom": 171}], "other_changing_bonds": [{"atoms": "O6–H25", "length_ang": 1.307, "bond_order": 0.33}, {"atoms": "O11–H25", "length_ang": 1.119, "bond_order": 0.51}]}, {"point": "the products' complex", "molecules": "Si₂H₅O₄F + F⁻ + NH₄⁺ + 3 H₂O", "free_energy_at_25_C_kJ_per_mol": {"ωB97M-V": -96.4, "PBE0-D3(BJ)": -101.3, "r²SCAN-D4": -107.7, "LC-ωPBE-D3(BJ)": -94.9, "ωB97M-V in C-PCM": -99.7}, "energy_without_thermal_terms_by_ωB97M-V_kJ_per_mol": -167.6, "centre": "Si2", "centre's_charge": 2.0, "centre's_neighbours": [{"atoms": "Si2–O6", "group": "OH(Si), which leaves", "length_ang": 3.765, "bond_order": 0, "charge": -0.92, "hydrogen_bonds_accepted": 1}, {"atoms": "Si2–O1", "group": "OH", "length_ang": 1.615, "bond_order": 0.8, "charge": -0.94, "hydrogen_bonds_accepted": 0}, {"atoms": "Si2–O3", "group": "OH", "length_ang": 1.618, "bond_order": 0.79, "charge": -0.94, "hydrogen_bonds_accepted": 1}, {"atoms": "Si2–O4", "group": "O(Si)", "length_ang": 1.617, "bond_order": 0.73, "charge": -1.02, "hydrogen_bonds_accepted": 0}, {"atoms": "Si2–F8", "group": "F", "length_ang": 1.611, "bond_order": 0.61, "charge": -0.59, "hydrogen_bonds_accepted": 0}]}], "barrier": {"at_25_C_kJ_per_mol": {"ωB97M-V": 23.0, "PBE0-D3(BJ)": 27.3, "r²SCAN-D4": 17.2, "LC-ωPBE-D3(BJ)": 29.2, "ωB97M-V in C-PCM": 26.2}, "range_over_the_methods_kJ_per_mol": 12.0, "that_range_as_percent_of_ωB97M-V's_barrier": 52, "by_ωB97M-V_it_runs": "from the separate reactants to saddle 1", "its_parts_by_ωB97M-V_kJ_per_mol": {"energy_in_a_vacuum": -2.9, "the_continuum": -36.2, "zero_point_energy": 8.2, "thermal_enthalpy": -1.8, "minus_T_times_entropy": 55.7}, "the_same_rise_by_the_structures'_B3LYP-D4_kJ_per_mol": 21.3}, "rates": [{"celsius": 25, "barrier_by_ωB97M-V_kJ_per_mol": 23.0, "log10_of_the_rate_per_second_with_1_mol_per_L_of_etchant_with_its_parts_together": {"ωB97M-V": 8.8, "PBE0-D3(BJ)": 8.0, "r²SCAN-D4": 9.8, "LC-ωPBE-D3(BJ)": 7.7, "ωB97M-V in C-PCM": 8.2}}, {"celsius": 80, "barrier_by_ωB97M-V_kJ_per_mol": 33.5, "log10_of_the_rate_per_second_with_1_mol_per_L_of_etchant_with_its_parts_together": {"ωB97M-V": 7.9, "PBE0-D3(BJ)": 7.3, "r²SCAN-D4": 8.8, "LC-ωPBE-D3(BJ)": 7.0, "ωB97M-V in C-PCM": 7.4}}], "net_reaction": {"about": "That bond's reaction with the neutral reagent, between separate molecules in the continuum with no explicit water, each at 1 mol/L but for water, which is pure. Against eight measured equilibria, ωB97M-V's net reactions are 28 kJ/mol (109%) too favourable for the four in which HF replaces a borate's OH, and 6 (47%) off on average for the rest. Against the NBS tables (Wagman et al., J. Phys. Chem. Ref. Data 11, Suppl. 2, 1982), ωB97M-V in SMD hydrates a lone HF 14 kJ/mol (43%) too weakly, and a water 4 kJ/mol (16%) too strongly, which by itself makes the side with HF too high.", "smiles": "F + O[Si]1(O)O[SiH2]O1 >> O[SiH2]O[Si](O)(O)F", "free_energy_at_25_C_kJ_per_mol": {"ωB97M-V": -117.2, "PBE0-D3(BJ)": -114.9, "r²SCAN-D4": -122.8, "LC-ωPBE-D3(BJ)": -114.6, "CCSD(T)": -118.9, "ωB97M-V in C-PCM": -117.9}, "energy_without_thermal_terms_by_ωB97M-V_kJ_per_mol": -151.2}, "starts_in_the_search": 8534, "series": ["Si(OH)₂ in a ring of O and SiH₂, in which what changes is the ring's size", "Si(OH)₂–O in the ring Si(OH)₂O(SiH₂O) with each etchant"], "structures_ang": {"the separate cluster": ["O -1.271 0.825 1.403", "Si -0.154 -0.084 0.666", "O 0.462 -1.103 1.757", "O 0.996 0.753 -0.220", "Si 0.536 -0.027 -1.648", "O -0.622 -0.862 -0.741", "H -1.728 1.535 0.924", "H 0.247 -1.018 2.699", "H -0.051 0.883 -2.644", "H 1.585 -0.902 -2.197"], "the reactants' complex": ["O 1.385 0.801 0.479", "Si 1.700 -0.032 -0.865", "O 1.131 0.632 -2.210", "O 3.310 -0.473 -1.018", "Si 2.946 -2.110 -0.831", "O 1.325 -1.672 -0.668", "F -2.359 1.372 1.354", "F -2.658 -0.006 -0.445", "N -0.439 -0.408 2.397", "O -1.393 1.291 -2.423", "O -0.252 2.828 0.509", "O -1.226 -2.232 0.363", "H 0.803 1.627 0.466", "H 0.164 0.906 -2.295", "H 3.517 -2.698 0.392", "H 3.216 -2.909 -2.038", "H -2.532 0.685 0.457", "H -0.296 -0.665 3.378", "H 0.426 -0.025 1.981", "H -1.181 0.310 2.304", "H -0.730 -1.233 1.824", "H -1.753 0.996 -3.273", "H -1.899 0.792 -1.738", "H -1.070 2.400 0.856", "H -0.019 3.508 1.159", "H -1.763 -1.515 -0.036", "H -0.354 -2.168 -0.079"], "saddle 1": ["O 0.694 0.658 -2.567", "Si 1.172 -0.050 -1.192", "O 1.256 0.843 0.158", "O 2.830 -0.409 -1.506", "Si 2.602 -2.043 -1.324", "O 0.974 -1.736 -1.020", "F -1.061 -0.224 -0.740", "F -2.531 1.506 -0.493", "N -0.434 -0.391 2.983", "O -0.819 2.010 1.489", "O -1.335 2.436 -2.725", "O -0.412 -2.563 1.216", "H -0.098 1.258 -2.603", "H 0.470 1.277 0.570", "H 3.297 -2.635 -0.164", "H 2.820 -2.831 -2.552", "H -1.797 0.611 -0.622", "H -0.422 -1.202 2.311", "H -1.143 -0.552 3.706", "H -0.641 0.498 2.480", "H 0.485 -0.313 3.433", "H -0.700 2.917 1.810", "H -1.564 2.031 0.845", "H -1.897 2.292 -3.502", "H -1.905 2.219 -1.953", "H 0.060 -2.301 0.391", "H 0.098 -3.306 1.572"], "intermediate 1": ["O -0.164 -1.017 -2.148", "Si 0.557 0.497 -2.109", "O -0.282 1.729 -1.334", "O 2.167 0.730 -2.642", "Si 2.898 0.333 -1.198", "O 1.413 0.065 -0.538", "F -0.056 0.927 -3.635", "F -0.074 -2.735 2.025", "N -1.769 -1.601 0.126", "O -1.849 1.173 0.835", "O 1.154 -0.726 1.949", "O -0.367 1.150 3.115", "H -0.702 -1.171 -2.940", "H -1.285 1.435 0.064", "H 3.650 1.458 -0.598", "H 3.759 -0.866 -1.292", "H 0.640 -0.018 2.431", "H -1.192 -1.511 -0.737", "H -1.240 -2.136 0.844", "H -2.650 -2.077 -0.089", "H -1.959 -0.639 0.478", "H -0.838 2.251 -1.933", "H -2.658 1.701 0.762", "H 0.510 -1.804 2.006", "H 1.204 -0.424 0.991", "H -0.950 1.278 2.325", "H 0.083 1.999 3.244"], "saddle 2": ["O 0.108 -1.209 -1.820", "Si 0.549 0.303 -2.242", "O -0.340 1.583 -1.643", "O 2.092 0.609 -2.828", "Si 2.999 0.768 -1.437", "O 1.702 0.529 -0.477", "F -0.175 0.270 -3.739", "F 0.135 -2.456 0.503", "N -2.301 -1.446 0.771", "O -1.717 1.336 0.711", "O 1.435 -0.688 1.602", "O -0.241 0.837 2.953", "H 0.242 -1.596 -0.920", "H -1.009 1.910 -2.265", "H 3.611 2.112 -1.346", "H 4.048 -0.274 -1.339", "H 0.812 -0.151 2.182", "H -2.895 -1.742 -0.011", "H -1.351 -1.909 0.693", "H -2.754 -1.714 1.650", "H -2.180 -0.409 0.741", "H -1.194 1.476 -0.117", "H -2.422 2.001 0.698", "H 0.896 -1.490 1.240", "H 1.591 -0.092 0.668", "H -0.829 1.086 2.197", "H -0.810 0.355 3.574"], "the products' complex": ["O -0.615 1.588 -2.032", "Si -1.205 1.842 -0.550", "O -0.052 2.273 0.500", "O -2.102 0.622 0.019", "Si -2.273 -0.893 0.636", "O -0.867 -1.729 0.596", "F 1.033 -0.987 2.029", "F -2.221 3.077 -0.745", "N 2.309 0.476 0.203", "O 0.021 1.240 2.909", "O 1.259 -0.285 -2.336", "O 0.204 -2.678 -1.730", "H 0.081 0.888 -2.180", "H -0.092 1.935 1.448", "H -3.233 -1.625 -0.213", "H -2.763 -0.744 2.024", "H 0.880 -1.199 -2.216", "H 1.878 1.404 0.310", "H 1.884 -0.163 0.929", "H 2.082 0.130 -0.753", "H 3.324 0.541 0.325", "H 0.393 0.346 2.668", "H -0.841 1.063 3.315", "H 1.753 -0.299 -3.170", "H -0.088 -1.452 1.200", "H -0.523 -2.971 -2.301", "H -0.226 -2.399 -0.885"]}, "run_times": ["search by a learned potential (OrbMol-v2) plus a model of solvation (27 atoms): 560 s on 32 vCPUs (Intel Xeon).", "convergence of saddles, with the descents to their ends, by B3LYP-D4 in C-PCM water, in PySCF, 2 runs (27 atoms): 646 to 772 s each on 8 vCPUs (AMD EPYC, Intel Xeon).", "relaxation of the lowest candidates by B3LYP-D4 in C-PCM water, in PySCF, 5 runs (27 atoms): 35 to 577 s each on 8 vCPUs (AMD EPYC).", "vibrations by B3LYP-D4 in C-PCM water, in PySCF, 8 runs (17 to 27 atoms): 160 to 1,238 s each on 16 vCPUs (AMD EPYC, Intel Xeon).", "def2-TZVPD single points in PySCF, in four functionals in SMD water, and in ωB97M-V also in C-PCM and a vacuum, 11 runs (2 to 27 atoms): 11 to 1,458 s each on 4 vCPUs (AMD EPYC).", "search by a learned potential (OrbMol-v2) plus a model of solvation, 2 runs (2 to 10 atoms): 11 to 257 s each on 4 vCPUs (AMD EPYC).", "relaxation of the lowest candidates by B3LYP-D4 in C-PCM water, in PySCF, 6 runs (2 to 17 atoms): 12 to 296 s each on 4 vCPUs (AMD EPYC, Intel Xeon).", "vibrations by B3LYP-D4 in C-PCM water, in PySCF, 3 runs (2 to 12 atoms): 7 to 317 s each on 4 vCPUs (AMD EPYC, Intel Xeon).", "search by a learned potential (OrbMol-v2) plus a model of solvation, 3 runs (12 to 17 atoms): 95 to 483 s each on 16 vCPUs (AMD EPYC)."]}